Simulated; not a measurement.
{"formula": "Sr4GaP", "space_group": "Cmmm", "property": "electric field gradients and quadrupole couplings", "method": {"name": "r²SCAN", "program": "dft", "known_error": "These runs use the DFT code's usual PAW data, as the ground state did."}, "notes": ["The gradients are for atoms at rest. Vzz is the tensor's principal value of largest size. A coupling is the size of eQVzz/h, for the isotope's tabulated quadrupole moment Q (Stone, IAEA, INDC(NDS)-0833, 2021). A site's number counts its element's sites in the structure's order.", "The gradients are those of the magnetic state, whose order, uneven filling of the orbitals or slight distortion can give a site a gradient or an asymmetry that the structure's symmetry forbids. Where it makes a site's atoms differ, the largest is given. An NQR line leaves out the hyperfine field of that order, which would split it."], "caution": "Some of these results are doubtful; see the notes after them.", "values": {"sites": {"Sr1": {"Vzz_1e21_V_per_m2": -9.36, "asymmetry": 0.91, "isotope": "87Sr", "quadrupole_coupling_size_MHz": 69.0, "highest_NQR_line_MHz": 10.7}, "Sr2": {"Vzz_1e21_V_per_m2": 9.71, "asymmetry": 0.7, "isotope": "87Sr", "quadrupole_coupling_size_MHz": 71.6, "highest_NQR_line_MHz": 11.4}, "Ga": {"Vzz_1e21_V_per_m2": 4.39, "asymmetry": 0.22, "Vzz_axis": "along c", "isotope": "69Ga", "quadrupole_coupling_size_MHz": 18.2, "highest_NQR_line_MHz": 9.16}, "P": {"Vzz_1e21_V_per_m2": 0.72, "asymmetry": 0.72}}}, "structure": {"cell": {"a": 10.51, "b": 10.526, "c": 4.579}, "sites": [["Sr", "4g", 0.2886, 0, 0], ["Sr", "4j", 0, 0.1931, 0.5], ["Ga", "2c", 0.5, 0, 0.5], ["P", "2a", 0, 0, 0]], "relaxed_in": "r²SCAN", "starting_structure": "a calculated one from the Open Quantum Materials Database"}, "ground_state": {"method": "r²SCAN", "program": "dft", "energy_above_hull_meV_per_atom": 78, "magnetic_order": "ferromagnetic", "kind_of_order_is_decided_in_this_method": false}, "notes_on_the_results": {"notes": ["At Sr1, Sr2 and P, a coarser mesh of k-points may change the gradient by up to a quarter, or by 0.04 × 10²¹ V/m² where it is small.", "Where the asymmetry is near 1, Vzz's sign and axis say little.", "The remaining notes are on the crystal's structure and ground state.", "The crystal's relaxation began in space group Imma with 12 atoms in the primitive cell, and ended within 0.03 Å of the higher symmetry of space group Cmmm.", "The magnetic order is undecided, since no order with opposed spins was tried. DFT often gives a metal weak moments that the real one lacks, so this one's may not be real."]}, "run_times": {"this_property": ["r²SCAN single point with electric field gradients (12 atoms, 360 k-points, spin-polarised): 69 s on 16 vCPUs (Intel Xeon).", "r²SCAN single point with electric field gradients on a coarser k-mesh as a check (12 atoms, 192 k-points, spin-polarised): 3.6 min on 4 vCPUs (Intel Xeon).", "Together these used 33 vCPU-minutes."]}}